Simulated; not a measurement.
{"material": "TiOs on AlN(0001)", "family": "contacts to nitride semiconductors", "design": {"semiconductor": "AlN", "face": "(0001)", "contact": "TiOs"}, "name": "TiOs on AlN(0001)", "semiconductor": "AlN", "semiconductor_face": "(0001)", "contact": "TiOs", "contact_structure": "relaxed from COD 1537945", "contact_space_group": "Pm-3m", "spin": "none, so any magnetic order is left out", "terminating_element": null, "segregated_element": null, "method": "Periodic cells of alternating semiconductor and contact, each with two interfaces and its own orientation of the contact, which takes the strain. The learned potential PET-MAD chose each cell's endings and arrangement. Our DFT code then relaxed all but the semiconductor's middle in r²SCAN (PAW, 480 eV). A barrier joins r²SCAN's Fermi level to the bulk's HSE06 band edges through the electrostatic potential in that middle, with spin–orbit coupling in the valence edge. It is the named face's, and the interface energy is the mean of that face's and the opposite one's. The interface energy is against the bulk semiconductor and the strained contact, whose strain energy is the learned potential's, at the chemical potentials given, which are in the middle of any range that is left free, and against the pure element for any added atoms. That with no reservoir has each cell at the potentials that favour it least, of those that the two crystals allow. A relaxation has settled once its forces are under 0.12 eV/Å and the next step promises under 0.03 eV, or once they are under 0.35 eV/Å and two steps have gained under 0.03 eV.", "check_against_measurements": {"summary": "This method failed its comparison with measurements on such contacts. Against published electron barriers of 13 contacts on GaN and AlN, it was 1.16 eV off (root mean square), though studies of n-type and p-type layers differ by more than that among themselves. Within one study, the difference between two contacts was 1.00 eV off, which is worse than the 0.42 eV of predicting none. AlGaN₂, BN, most compounds and interface energies are unchecked. That comparison came before the search was made to favour stoichiometric faces, and a rerun of most of its cases was still worse than predicting none. The calculated gaps of GaN and AlN are 3.15 and 5.61 eV, against a measured 3.43 (Liu et al., MRS Proceedings) and 6.02 (Physical Review B 82, 075208, 2010). So these values are this method's, and aren't known to be a real contact's.", "properties": {}}, "notes": ["on this polar face the barrier is rough, as the potential's slope in the semiconductor's middle is followed in a straight line to the face", "every interface is clean and at 0 K; the search lets the outer 3 to 4 Å of each crystal mix, which for a reactive metal can take up most or all of the contact, as that may be only 11 Å thick", "the search is short and can miss the lowest arrangement, and the barriers have no image lowering or band bending", "the k-mesh is shifted to leave out the zone's centre, so states at a band's very edge aren't sampled; a negative barrier means that the Fermi level lies in the band, and its size is rough", "VASP supplied the band edges' small steps from the k-mesh to the true extrema, and the spin–orbit shift", "in choosing the cells, any more or less N than a stoichiometric face has was priced at whichever end of the semiconductor's range of chemical potentials favours it least", "the search could add or remove outer atoms, so the element that meets the contact needn't be the one that usually ends this face"], "caution": "Some of these results are doubtful; see the notes after them.", "electron_barrier_eV": 1.36, "hole_barrier_eV": 4.25, "hse06_band_gap_eV": 5.61, "interface_energy_J_per_m2": 3.23, "interface_energy_with_no_reservoir_J_per_m2": 3.72, "values_are": "means over the cells", "cells_without_a_result": 0, "barrier_standard_error_eV": 0.63, "barrier_standard_error_is": "from these cells' scatter", "chemical_potentials_against_the_elements_eV": {"Al": -1.63, "N": -1.63, "Ti": -0.81, "Os": -0.81}, "cells": [{"contact_face": "(111)", "contact_strains_percent": [6.9, 6.9], "area_angstrom2": 75.2, "formula": "Al81N81Os29Ti34", "electron_barrier_eV": 1.99, "hole_barrier_eV": 3.62, "interface_energy_J_per_m2": 3.12, "rough_electron_barrier_at_the_opposite_face_eV": 2.64, "k_mesh": [4, 4, 1], "largest_force_eV_per_angstrom": 0.113, "relaxation_settled": true, "thickest_mixed_layer_angstrom": 1.9, "contact_atoms": 63, "contact_atoms_over_3.6_angstrom_from_the_semiconductors": 40, "structure_from_the_learned_potential": {"lattice_angstrom": [[9.318, 0.0, 0.0], [-4.659, 8.069, 0.0], [1.183, 3.805, 36.463]], "species": ["Os", "Os", "Os", "Os", "Ti", "Ti", "Ti", "Ti", "Os", "Os", "Os", "Os", "Ti", "Ti", "Ti", "Ti", "Ti", "Ti", "N", "N", "N", "N", "N", "N", "N", "N", "N", "Al", "Al", "Al", "Al", "Al", "Al", "Al", "Al", "Al", "N", "N", "N", "N", "N", "N", "N", "N", "N", "Al", "Al", "Al", "Al", "Al", "Al", "Al", "Al", "Al", "N", "N", "N", "N", "N", "N", "N", "N", "N", "Al", "Al", "Al", "Al", "Al", "Al", "Al", "Al", "Al", "N", "N", "N", "N", "N", "N", "N", "N", "N", "Al", "Al", "Al", "Al", "Al", "Al", "Al", "Al", "Al", "N", "N", "N", "N", "N", "N", "N", "N", "N", "Al", "Al", "Al", "Al", "Al", "Al", "Al", "Al", "Al", "N", "N", "N", "N", "N", "N", "N", "N", "N", "Al", "Al", "Al", "Al", "Al", "Al", "Al", "Al", "Al", "N", "N", "N", "N", "N", "N", "N", "N", "N", "Al", "Al", "Al", "Al", "Al", "Al", "Al", "Al", "Al", "N", "N", "N", "N", "N", "N", "N", "N", "N", "Al", "Al", "Al", "Al", "Al", "Al", "Al", "Al", "Al", "N", "N", "N", "N", "N", "N", "N", "N", "Al", "Al", "Al", "N", "Al", "Al", "Al", "Al", "Al", "Ti", "Os", "Ti", "Ti", "Ti", "Al", "Os", "Os", "Os", "Os", "Ti", "Ti", "Ti", "Ti", "Os", "Os", "Os", "Os", "Ti", "Ti", "Ti", "Ti", "Os", "Os", "Os", "Os", "Ti", "Ti", "Ti", "Ti", "Os", "Os", "Os", "Os", "Ti", "Ti", "Ti", "Ti", "Os", "Os", "Os", "Os", "Ti", "Ti", "Ti", "Ti"], "cartesian_positions_angstrom": [[7.322, 2.95, -14.939], [4.934, 7.032, -14.889], [2.59, 2.976, -14.901], [0.286, 7.009, -14.772], [4.949, 1.69, -14.139], [-2.085, 5.633, -14.142], [2.687, 5.624, -14.124], [0.258, 1.647, -14.035], [5.067, 4.252, -13.329], [0.309, 4.347, -13.289], [7.261, 0.261, -13.283], [2.552, 0.325, -13.236], [7.369, 2.922, -12.396], [4.783, 7.265, -12.292], [2.316, 2.987, -12.293], [1.534, 6.27, -11.733], [4.662, 0.871, -11.629], [-1.534, 6.281, -11.628], [2.963, 5.456, -10.379], [4.632, 2.547, -10.347], [-3.0, 5.468, -10.347], [7.74, 2.703, -10.346], [4.68, 8.011, -10.322], [1.612, 2.696, -10.321], [1.467, 8.031, -10.247], [-0.012, 5.47, -10.246], [-1.452, 8.008, -10.213], [4.646, 4.486, -9.92], [0.015, 1.782, -9.845], [3.107, 7.225, -9.659], [1.506, 4.449, -9.652], [6.257, 1.784, -9.641], [-1.526, 4.446, -9.638], [-3.102, 7.222, -9.601], [3.063, 1.76, -9.601], [0.023, 7.158, -9.428], [4.655, 4.484, -7.94], [0.002, 1.792, -7.878], [3.104, 7.183, -7.788], [1.54, 4.477, -7.784], [6.22, 1.791, -7.78], [-1.548, 4.475, -7.778], [-3.102, 7.182, -7.75], [3.098, 1.782, -7.75], [0.006, 7.168, -7.619], [3.118, 5.371, -7.215], [4.659, 2.712, -7.204], [6.191, 5.366, -7.204], [-0.004, 0.021, -7.18], [1.532, 2.68, -7.178], [-1.533, 2.676, -7.181], [6.232, 0.011, -7.116], [-0.001, 5.355, -7.114], [3.095, 0.004, -7.1], [-0.002, 0.006, -5.293], [-1.547, 2.685, -5.294], [-3.115, 5.372, -5.307], [3.098, 0.003, -5.241], [1.546, 2.687, -5.291], [-0.001, 5.366, -5.251], [6.223, 0.006, -5.252], [4.66, 2.699, -5.307], [3.112, 5.375, -5.314], [3.113, 7.167, -4.672], [6.212, 1.802, -4.672], [4.657, 4.483, -4.676], [-3.115, 7.167, -4.672], [-0.001, 1.792, -4.668], [-1.562, 4.477, -4.672], [0.002, 7.171, -4.663], [3.106, 1.802, -4.672], [1.56, 4.478, -4.672], [3.106, 7.173, -2.781], [6.212, 1.793, -2.781], [4.659, 4.483, -2.781], [-3.106, 7.173, -2.781], [0.0, 1.793, -2.781], [-1.553, 4.483, -2.781], [0.0, 7.173, -2.781], [3.106, 1.793, -2.781], [1.553, 4.483, -2.781], [0.0, 0.0, -2.193], [-1.553, 2.69, -2.193], [-3.106, 5.38, -2.193], [3.106, 0.0, -2.193], [1.553, 2.69, -2.193], [0.0, 5.38, -2.193], [6.212, 0.0, -2.193], [4.659, 2.69, -2.193], [3.106, 5.38, -2.193], [0.0, 0.0, -0.294], [-1.553, 2.69, -0.294], [-3.106, 5.38, -0.294], [3.106, 0.0, -0.294], [1.553, 2.69, -0.294], [0.0, 5.38, -0.294], [6.212, 0.0, -0.294], [4.659, 2.69, -0.294], [3.106, 5.38, -0.294], [3.106, 7.173, 0.294], [6.212, 1.793, 0.294], [4.659, 4.483, 0.294], [-3.106, 7.173, 0.294], [0.0, 1.793, 0.294], [-1.553, 4.483, 0.294], [0.0, 7.173, 0.294], [3.106, 1.793, 0.294], [1.553, 4.483, 0.294], [3.106, 7.173, 2.193], [6.212, 1.793, 2.193], [4.659, 4.483, 2.193], [-3.106, 7.173, 2.193], [0.0, 1.793, 2.193], [-1.553, 4.483, 2.193], [0.0, 7.173, 2.193], [3.106, 1.793, 2.193], [1.553, 4.483, 2.193], [0.0, 0.0, 2.781], [-1.553, 2.69, 2.781], [-3.106, 5.38, 2.781], [3.106, 0.0, 2.781], [1.553, 2.69, 2.781], [0.0, 5.38, 2.781], [6.212, 0.0, 2.781], [4.659, 2.69, 2.781], [3.106, 5.38, 2.781], [0.011, -0.007, 4.692], [-1.554, 2.701, 4.694], [-3.104, 5.379, 4.69], [3.096, -0.004, 4.691], [1.552, 2.69, 4.747], [-0.01, 5.375, 4.694], [6.211, 0.001, 4.676], [4.657, 2.701, 4.691], [3.118, 5.374, 4.692], [3.108, 7.172, 5.233], [6.208, 1.797, 5.236], [4.676, 4.49, 5.282], [-3.103, 7.155, 5.282], [-0.026, 1.777, 5.252], [-1.568, 4.492, 5.281], [-0.004, 7.175, 5.235], [3.131, 1.779, 5.258], [1.555, 4.514, 5.252], [3.105, 7.175, 7.121], [-0.003, 7.179, 7.127], [6.206, 1.796, 7.128], [-0.044, 1.768, 7.194], [1.555, 4.534, 7.194], [3.144, 1.773, 7.202], [-3.101, 7.133, 7.223], [4.695, 4.501, 7.224], [-1.577, 4.499, 7.236], [1.548, 2.693, 7.518], [6.212, 0.002, 7.679], [-0.03, 5.43, 7.725], [7.708, 2.694, 7.726], [4.646, 8.011, 7.73], [3.15, 5.424, 7.732], [-1.54, 8.019, 7.749], [4.71, 2.706, 7.751], [6.211, 5.381, 7.924], [1.538, 2.699, 9.37], [1.553, 8.07, 9.541], [4.629, 8.012, 9.65], [3.142, 5.437, 9.651], [0.008, 5.471, 9.668], [7.69, 2.638, 9.67], [-1.525, 8.037, 9.679], [4.7, 2.682, 9.68], [0.007, 1.769, 9.859], [1.579, 4.49, 9.861], [3.08, 1.807, 9.861], [-3.099, 5.376, 10.08], [3.024, 7.222, 10.334], [0.085, 7.267, 10.374], [6.173, 1.672, 10.376], [-3.112, 7.372, 10.547], [4.484, 4.391, 10.549], [-1.392, 4.392, 10.546], [1.484, 2.735, 11.664], [1.48, 5.296, 12.414], [-0.734, 1.462, 12.413], [3.708, 1.459, 12.416], [6.101, 5.447, 12.461], [6.136, 0.05, 12.842], [-0.909, 4.12, 13.086], [-3.186, 8.071, 13.131], [3.845, 4.111, 13.137], [-0.909, 6.746, 13.794], [6.132, 2.806, 13.806], [3.847, 6.751, 13.809], [1.481, 2.738, 14.105], [1.468, 5.445, 14.796], [8.448, 1.396, 14.795], [3.824, 1.383, 14.799], [6.141, 5.426, 14.89], [1.474, 0.01, 15.657], [-0.891, 4.105, 15.668], [6.13, 0.054, 15.525], [3.841, 4.104, 15.664], [-0.838, 6.78, 16.444], [1.475, 2.742, 16.556], [3.79, 6.783, 16.447], [6.135, 2.727, 16.455], [8.437, 1.39, 17.342], [6.132, 5.425, 17.359], [3.827, 1.39, 17.341], [1.477, 5.45, 17.348], [1.474, 0.047, 18.17], [-0.861, 4.082, 18.179], [6.136, 0.054, 18.145], [3.81, 4.085, 18.191], [6.126, 2.742, 19.091], [3.796, 6.776, 19.025], [1.475, 2.746, 19.045], [-0.844, 6.774, 19.011], [8.463, 1.393, 19.861], [6.131, 5.435, 19.871], [3.802, 1.393, 19.852], [1.479, 5.431, 19.867], [3.799, 4.094, 20.778], [6.146, 0.06, 20.739], [-0.859, 4.074, 20.755], [1.487, 0.043, 20.756]]}, "structure_relaxed_in_r2scan": {"lattice_angstrom": [[9.318, 0.0, 0.0], [-4.659, 8.069, 0.0], [1.152, 3.81, 36.503]], "species": ["Os", "Os", "Os", "Os", "Ti", "Ti", "Ti", "Ti", "Os", "Os", "Os", "Os", "Ti", "Ti", "Ti", "Ti", "Ti", "Ti", "N", "N", "N", "N", "N", "N", "N", "N", "N", "Al", "Al", "Al", "Al", "Al", "Al", "Al", "Al", "Al", "N", "N", "N", "N", "N", "N", "N", "N", "N", "Al", "Al", "Al", "Al", "Al", "Al", "Al", "Al", "Al", "N", "N", "N", "N", "N", "N", "N", "N", "N", "Al", "Al", "Al", "Al", "Al", "Al", "Al", "Al", "Al", "N", "N", "N", "N", "N", "N", "N", "N", "N", "Al", "Al", "Al", "Al", "Al", "Al", "Al", "Al", "Al", "N", "N", "N", "N", "N", "N", "N", "N", "N", "Al", "Al", "Al", "Al", "Al", "Al", "Al", "Al", "Al", "N", "N", "N", "N", "N", "N", "N", "N", "N", "Al", "Al", "Al", "Al", "Al", "Al", "Al", "Al", "Al", "N", "N", "N", "N", "N", "N", "N", "N", "N", "Al", "Al", "Al", "Al", "Al", "Al", "Al", "Al", "Al", "N", "N", "N", "N", "N", "N", "N", "N", "N", "Al", "Al", "Al", "Al", "Al", "Al", "Al", "Al", "Al", "N", "N", "N", "N", "N", "N", "N", "N", "Al", "Al", "Al", "N", "Al", "Al", "Al", "Al", "Al", "Ti", "Os", "Ti", "Ti", "Ti", "Al", "Os", "Os", "Os", "Os", "Ti", "Ti", "Ti", "Ti", "Os", "Os", "Os", "Os", "Ti", "Ti", "Ti", "Ti", "Os", "Os", "Os", "Os", "Ti", "Ti", "Ti", "Ti", "Os", "Os", "Os", "Os", "Ti", "Ti", "Ti", "Ti", "Os", "Os", "Os", "Os", "Ti", "Ti", "Ti", "Ti"], "cartesian_positions_angstrom": [[7.337, 2.948, -14.953], [4.948, 7.036, -14.868], [2.603, 2.972, -14.893], [0.313, 7.001, -14.781], [4.991, 1.694, -14.136], [-2.058, 5.6, -14.138], [2.749, 5.595, -14.08], [0.256, 1.654, -14.056], [5.153, 4.22, -13.362], [0.35, 4.302, -13.316], [7.323, 0.249, -13.306], [2.571, 0.328, -13.264], [7.381, 2.918, -12.391], [4.798, 7.358, -12.284], [2.236, 2.931, -12.287], [1.352, 6.388, -11.846], [4.613, 0.784, -11.629], [-1.482, 6.366, -11.629], [3.022, 5.427, -10.3], [4.632, 2.569, -10.274], [-3.015, 5.463, -10.275], [7.736, 2.707, -10.328], [4.679, 8.023, -10.295], [1.603, 2.695, -10.297], [1.48, 8.038, -10.214], [-0.01, 5.458, -10.211], [-1.474, 8.023, -10.145], [4.65, 4.487, -9.893], [0.009, 1.788, -9.841], [3.109, 7.186, -9.677], [1.542, 4.473, -9.676], [6.241, 1.794, -9.643], [-1.539, 4.457, -9.641], [-3.12, 7.204, -9.581], [3.072, 1.79, -9.582], [0.028, 7.157, -9.438], [4.658, 4.486, -7.868], [-0.001, 1.797, -7.836], [3.104, 7.185, -7.766], [1.537, 4.478, -7.766], [6.221, 1.789, -7.752], [-1.543, 4.474, -7.751], [-3.106, 7.186, -7.711], [3.096, 1.784, -7.712], [0.009, 7.169, -7.609], [3.115, 5.372, -7.23], [4.662, 2.714, -7.208], [6.196, 5.364, -7.206], [-0.011, 0.023, -7.184], [1.531, 2.688, -7.183], [-1.537, 2.679, -7.183], [6.238, 0.01, -7.127], [0.003, 5.354, -7.126], [3.097, 0.004, -7.108], [-0.003, 0.007, -5.277], [-1.544, 2.686, -5.276], [-3.114, 5.375, -5.287], [3.102, 0.004, -5.228], [1.543, 2.688, -5.276], [0.0, 5.366, -5.24], [6.221, 0.007, -5.241], [4.66, 2.697, -5.289], [3.113, 5.378, -5.296], [3.112, 7.168, -4.686], [6.213, 1.802, -4.684], [4.656, 4.483, -4.689], [-3.114, 7.169, -4.685], [0.001, 1.791, -4.677], [-1.562, 4.479, -4.684], [0.003, 7.17, -4.678], [3.105, 1.804, -4.685], [1.563, 4.48, -4.686], [3.106, 7.173, -2.781], [6.212, 1.793, -2.781], [4.659, 4.483, -2.781], [-3.106, 7.173, -2.781], [0.0, 1.793, -2.781], [-1.553, 4.483, -2.781], [0.0, 7.173, -2.781], [3.106, 1.793, -2.781], [1.553, 4.483, -2.781], [0.0, 0.0, -2.193], [-1.553, 2.69, -2.193], [-3.106, 5.38, -2.193], [3.106, 0.0, -2.193], [1.553, 2.69, -2.193], [0.0, 5.38, -2.193], [6.212, 0.0, -2.193], [4.659, 2.69, -2.193], [3.106, 5.38, -2.193], [0.0, 0.0, -0.294], [-1.553, 2.69, -0.294], [-3.106, 5.38, -0.294], [3.106, 0.0, -0.294], [1.553, 2.69, -0.294], [0.0, 5.38, -0.294], [6.212, 0.0, -0.294], [4.659, 2.69, -0.294], [3.106, 5.38, -0.294], [3.106, 7.173, 0.294], [6.212, 1.793, 0.294], [4.659, 4.483, 0.294], [-3.106, 7.173, 0.294], [0.0, 1.793, 0.294], [-1.553, 4.483, 0.294], [0.0, 7.173, 0.294], [3.106, 1.793, 0.294], [1.553, 4.483, 0.294], [3.106, 7.173, 2.193], [6.212, 1.793, 2.193], [4.659, 4.483, 2.193], [-3.106, 7.173, 2.193], [0.0, 1.793, 2.193], [-1.553, 4.483, 2.193], [0.0, 7.173, 2.193], [3.106, 1.793, 2.193], [1.553, 4.483, 2.193], [0.0, 0.0, 2.781], [-1.553, 2.69, 2.781], [-3.106, 5.38, 2.781], [3.106, 0.0, 2.781], [1.553, 2.69, 2.781], [0.0, 5.38, 2.781], [6.212, 0.0, 2.781], [4.659, 2.69, 2.781], [3.106, 5.38, 2.781], [0.009, -0.01, 4.679], [-1.555, 2.702, 4.681], [-3.105, 5.38, 4.686], [3.097, -0.007, 4.679], [1.552, 2.691, 4.716], [-0.012, 5.375, 4.681], [6.21, 0.001, 4.669], [4.66, 2.701, 4.679], [3.12, 5.376, 4.679], [3.107, 7.172, 5.251], [6.21, 1.797, 5.252], [4.675, 4.49, 5.302], [-3.104, 7.156, 5.302], [-0.024, 1.776, 5.252], [-1.568, 4.492, 5.302], [-0.004, 7.173, 5.252], [3.129, 1.779, 5.257], [1.555, 4.513, 5.252], [3.107, 7.172, 7.126], [-0.007, 7.176, 7.129], [6.206, 1.797, 7.129], [-0.039, 1.77, 7.154], [1.554, 4.528, 7.155], [3.142, 1.773, 7.16], [-3.104, 7.138, 7.225], [4.689, 4.498, 7.225], [-1.574, 4.496, 7.233], [1.55, 2.691, 7.535], [6.21, 0.001, 7.715], [-0.019, 5.422, 7.758], [7.719, 2.686, 7.758], [4.642, 8.024, 7.767], [3.137, 5.418, 7.767], [-1.539, 8.03, 7.779], [4.7, 2.697, 7.78], [6.211, 5.379, 7.966], [1.539, 2.698, 9.365], [1.551, 8.07, 9.548], [4.625, 8.025, 9.668], [3.128, 5.431, 9.668], [0.026, 5.459, 9.672], [7.709, 2.628, 9.673], [-1.524, 8.045, 9.686], [4.693, 2.675, 9.688], [0.03, 1.779, 9.94], [1.58, 4.465, 9.938], [3.064, 1.816, 9.937], [-3.104, 5.378, 10.044], [3.014, 7.226, 10.397], [0.095, 7.266, 10.434], [6.18, 1.664, 10.434], [-3.109, 7.372, 10.56], [4.485, 4.386, 10.561], [-1.392, 4.39, 10.548], [1.498, 2.724, 11.75], [1.502, 5.327, 12.459], [-0.755, 1.419, 12.462], [3.752, 1.43, 12.457], [6.101, 5.444, 12.427], [6.156, 0.034, 12.832], [-0.928, 4.126, 13.051], [-3.172, 8.045, 13.112], [3.872, 4.111, 13.118], [-0.925, 6.73, 13.777], [6.136, 2.823, 13.792], [3.89, 6.723, 13.791], [1.49, 2.729, 14.124], [1.481, 5.446, 14.802], [8.449, 1.382, 14.809], [3.842, 1.372, 14.801], [6.154, 5.415, 14.863], [1.485, 0.008, 15.678], [-0.873, 4.09, 15.675], [6.147, 0.044, 15.542], [3.846, 4.092, 15.68], [-0.834, 6.774, 16.434], [1.478, 2.739, 16.596], [3.803, 6.773, 16.449], [6.138, 2.723, 16.453], [8.448, 1.384, 17.374], [6.134, 5.42, 17.362], [3.827, 1.386, 17.361], [1.486, 5.44, 17.37], [1.479, 0.038, 18.184], [-0.865, 4.077, 18.189], [6.142, 0.052, 18.147], [3.815, 4.085, 18.212], [6.133, 2.74, 19.116], [3.802, 6.767, 19.057], [1.477, 2.744, 19.1], [-0.84, 6.762, 19.025], [8.477, 1.381, 19.914], [6.126, 5.42, 19.9], [3.812, 1.403, 19.885], [1.469, 5.433, 19.897], [3.785, 4.098, 20.777], [6.141, 0.074, 20.746], [-0.882, 4.066, 20.768], [1.484, 0.038, 20.767]]}}, {"contact_face": "(111)", "contact_strains_percent": [-5.7, -5.7], "area_angstrom2": 58.5, "formula": "Al63N63Os24Ti29", "electron_barrier_eV": 0.72, "hole_barrier_eV": 4.88, "interface_energy_J_per_m2": 3.33, "rough_electron_barrier_at_the_opposite_face_eV": 2.76, "k_mesh": [4, 4, 1], "largest_force_eV_per_angstrom": 0.066, "relaxation_settled": true, "thickest_mixed_layer_angstrom": 0.0, "contact_atoms": 53, "contact_atoms_over_3.6_angstrom_from_the_semiconductors": 37, "structure_from_the_learned_potential": {"lattice_angstrom": [[-1.553, 8.069, 0.0], [-6.212, -5.38, 0.0], [-3.103, -0.891, 35.908]], "species": ["Os", "Os", "Os", "Os", "Ti", "Ti", "Ti", "Ti", "Os", "Os", "Os", "Os", "Ti", "Ti", "Ti", "Ti", "Ti", "N", "N", "N", "N", "N", "N", "N", "Al", "Al", "Al", "Al", "Al", "Al", "Al", "N", "N", "N", "N", "N", "N", "N", "Al", "Al", "Al", "Al", "Al", "Al", "Al", "N", "N", "N", "N", "N", "N", "N", "Al", "Al", "Al", "Al", "Al", "Al", "Al", "N", "N", "N", "N", "N", "N", "N", "Al", "Al", "Al", "Al", "Al", "Al", "Al", "N", "N", "N", "N", "N", "N", "N", "Al", "Al", "Al", "Al", "Al", "Al", "Al", "N", "N", "N", "N", "N", "N", "N", "Al", "Al", "Al", "Al", "Al", "Al", "Al", "N", "N", "N", "N", "N", "N", "N", "Al", "Al", "Al", "Al", "Al", "Al", "Al", "N", "N", "N", "N", "N", "N", "N", "Al", "Al", "Al", "Al", "Al", "Al", "Al", "Al", "N", "N", "N", "N", "N", "N", "N", "Al", "Al", "Al", "Al", "Al", "Al", "Ti", "Ti", "Ti", "Ti", "Os", "Os", "Os", "Os", "Ti", "Ti", "Ti", "Ti", "Os", "Os", "Os", "Os", "Ti", "Ti", "Ti", "Ti", "Os", "Os", "Os", "Os", "Ti", "Ti", "Ti", "Ti", "Os", "Os", "Os", "Os", "Ti", "Ti", "Ti", "Ti"], "cartesian_positions_angstrom": [[-4.662, 2.682, -15.311], [-0.774, 1.338, -15.304], [-1.56, 5.367, -15.302], [-3.889, -1.346, -15.303], [-3.102, 0.937, -14.294], [-3.929, 4.908, -14.297], [-6.955, 2.208, -14.297], [-6.216, -1.799, -14.272], [-1.556, -0.902, -13.571], [-4.726, -3.605, -13.396], [-5.396, 0.393, -13.392], [-2.311, 3.196, -13.394], [-4.662, 2.684, -12.397], [-1.943, 5.5, -12.18], [-0.695, 0.943, -12.177], [-3.58, -1.082, -12.174], [-6.211, -1.796, -11.477], [-4.659, 2.687, -10.37], [-3.137, -0.063, -10.328], [-0.036, 0.055, -10.329], [-3.039, 5.38, -10.327], [-1.408, 2.664, -10.251], [-6.305, -0.12, -10.25], [-4.712, -2.553, -10.252], [-3.068, 1.775, -9.804], [-6.245, 1.764, -9.805], [-4.666, 4.521, -9.803], [-1.553, -0.899, -9.701], [-1.635, 4.443, -9.52], [-6.14, -3.641, -9.521], [-4.65, -0.81, -9.52], [-3.092, 1.792, -7.868], [-6.218, 1.778, -7.869], [-4.668, 4.494, -7.868], [-1.553, -0.898, -7.801], [-1.575, 4.468, -7.696], [-6.189, -3.599, -7.696], [-4.66, -0.872, -7.695], [-4.66, 2.689, -7.252], [-3.141, 5.384, -7.164], [-7.752, 2.656, -7.164], [-3.084, 0.026, -7.164], [-6.227, 0.02, -7.142], [-1.565, 2.665, -7.142], [-4.634, -2.69, -7.141], [-4.65, -2.692, -5.267], [-6.215, 0.007, -5.267], [-3.098, 0.01, -5.281], [-4.659, 2.688, -5.332], [0.005, -0.014, -5.282], [-1.559, 2.681, -5.267], [-3.12, 5.38, -5.281], [-6.21, -3.593, -4.675], [-1.559, 4.483, -4.675], [-4.655, -0.893, -4.675], [-6.204, 1.797, -4.672], [-1.553, -0.898, -4.669], [-3.114, 1.797, -4.672], [-4.659, 4.473, -4.672], [-6.212, -3.586, -2.781], [-1.553, 4.483, -2.781], [-4.659, -0.897, -2.781], [-6.212, 1.793, -2.781], [-1.553, -0.897, -2.781], [-3.106, 1.793, -2.781], [-4.659, 4.483, -2.781], [-4.659, -2.69, -2.193], [-6.212, 0.0, -2.193], [-3.106, 0.0, -2.193], [-4.659, 2.69, -2.193], [0.0, 0.0, -2.193], [-1.553, 2.69, -2.193], [-3.106, 5.38, -2.193], [-4.659, -2.69, -0.294], [-6.212, 0.0, -0.294], [-3.106, 0.0, -0.294], [-4.659, 2.69, -0.294], [0.0, 0.0, -0.294], [-1.553, 2.69, -0.294], [-3.106, 5.38, -0.294], [-6.212, -3.586, 0.294], [-1.553, 4.483, 0.294], [-4.659, -0.897, 0.294], [-6.212, 1.793, 0.294], [-1.553, -0.897, 0.294], [-3.106, 1.793, 0.294], [-4.659, 4.483, 0.294], [-6.212, -3.586, 2.193], [-1.553, 4.483, 2.193], [-4.659, -0.897, 2.193], [-6.212, 1.793, 2.193], [-1.553, -0.897, 2.193], [-3.106, 1.793, 2.193], [-4.659, 4.483, 2.193], [-4.659, -2.69, 2.781], [-6.212, 0.0, 2.781], [-3.106, 0.0, 2.781], [-4.659, 2.69, 2.781], [0.0, 0.0, 2.781], [-1.553, 2.69, 2.781], [-3.106, 5.38, 2.781], [-4.664, -2.7, 4.734], [-6.212, 0.0, 4.696], [-3.096, 0.011, 4.68], [-4.647, 2.691, 4.734], [-0.014, 0.003, 4.68], [-1.548, 2.677, 4.681], [-3.113, 5.39, 4.734], [-6.234, -3.606, 5.272], [-1.552, 4.456, 5.221], [-4.636, -0.881, 5.221], [-6.236, 1.806, 5.221], [-1.559, -0.867, 5.272], [-3.078, 1.784, 5.272], [-4.659, 4.483, 5.265], [-4.62, -0.863, 7.12], [-1.542, 4.434, 7.12], [-6.259, 1.81, 7.12], [-1.567, -0.847, 7.215], [-6.245, -3.622, 7.215], [-3.056, 1.782, 7.215], [-4.658, 4.484, 7.302], [-6.211, 0.001, 7.568], [-3.004, 5.434, 7.629], [-4.755, -2.627, 7.629], [-4.664, 2.575, 7.629], [-3.127, 0.024, 7.854], [-1.561, 8.04, 7.854], [-1.523, 2.697, 7.853], [-4.658, 4.483, 9.317], [-6.21, 0.0, 9.387], [-3.104, 5.374, 9.558], [-4.656, -2.686, 9.559], [-4.663, 2.691, 9.56], [-3.258, 0.097, 9.856], [-1.559, 7.887, 9.857], [-1.392, 2.773, 9.856], [-1.482, 4.718, 10.24], [-4.897, -0.954, 10.244], [-6.041, 1.614, 10.247], [-1.843, -1.031, 10.422], [-3.076, 2.111, 10.422], [-5.949, -3.771, 10.422], [-4.658, 4.481, 12.16], [-0.939, 3.036, 12.206], [-1.558, 7.364, 12.205], [-3.712, 0.354, 12.206], [-6.209, -0.0, 12.766], [-5.439, -3.983, 13.088], [-3.146, 2.656, 13.09], [-2.278, -1.367, 13.091], [-4.667, -1.783, 13.937], [-5.442, 2.225, 13.937], [-2.314, 4.93, 13.937], [-1.552, 0.895, 14.092], [-4.658, 4.48, 14.923], [-0.782, 3.153, 14.949], [-3.892, 0.431, 14.949], [-1.534, 7.168, 14.951], [-2.329, -1.367, 15.92], [-5.418, -4.028, 15.92], [-3.123, 2.699, 15.919], [-6.212, -0.001, 15.864], [-1.553, 0.894, 16.845], [-4.659, -1.795, 16.833], [-2.328, 4.928, 16.837], [-5.435, 2.238, 16.837], [-4.657, 4.478, 17.809], [-1.548, 7.167, 17.802], [-3.887, 0.448, 17.799], [-0.781, 3.144, 17.799], [-2.323, -1.35, 18.725], [-5.441, -4.04, 18.725], [-3.106, 2.687, 18.729], [-6.212, 0.003, 18.717], [-5.43, 2.243, 19.723], [-2.328, 4.922, 19.725], [-4.66, -1.792, 19.669], [-1.561, 0.9, 19.72]]}, "structure_relaxed_in_r2scan": {"lattice_angstrom": [[-1.553, 8.069, 0.0], [-6.212, -5.38, 0.0], [-3.104, -0.882, 35.799]], "species": ["Os", "Os", "Os", "Os", "Ti", "Ti", "Ti", "Ti", "Os", "Os", "Os", "Os", "Ti", "Ti", "Ti", "Ti", "Ti", "N", "N", "N", "N", "N", "N", "N", "Al", "Al", "Al", "Al", "Al", "Al", "Al", "N", "N", "N", "N", "N", "N", "N", "Al", "Al", "Al", "Al", "Al", "Al", "Al", "N", "N", "N", "N", "N", "N", "N", "Al", "Al", "Al", "Al", "Al", "Al", "Al", "N", "N", "N", "N", "N", "N", "N", "Al", "Al", "Al", "Al", "Al", "Al", "Al", "N", "N", "N", "N", "N", "N", "N", "Al", "Al", "Al", "Al", "Al", "Al", "Al", "N", "N", "N", "N", "N", "N", "N", "Al", "Al", "Al", "Al", "Al", "Al", "Al", "N", "N", "N", "N", "N", "N", "N", "Al", "Al", "Al", "Al", "Al", "Al", "Al", "N", "N", "N", "N", "N", "N", "N", "Al", "Al", "Al", "Al", "Al", "Al", "Al", "Al", "N", "N", "N", "N", "N", "N", "N", "Al", "Al", "Al", "Al", "Al", "Al", "Ti", "Ti", "Ti", "Ti", "Os", "Os", "Os", "Os", "Ti", "Ti", "Ti", "Ti", "Os", "Os", "Os", "Os", "Ti", "Ti", "Ti", "Ti", "Os", "Os", "Os", "Os", "Ti", "Ti", "Ti", "Ti", "Os", "Os", "Os", "Os", "Ti", "Ti", "Ti", "Ti"], "cartesian_positions_angstrom": [[-4.657, 2.686, -15.253], [-0.77, 1.338, -15.273], [-1.558, 5.375, -15.271], [-3.876, -1.339, -15.27], [-3.092, 0.932, -14.247], [-3.922, 4.921, -14.258], [-6.96, 2.207, -14.255], [-6.209, -1.794, -14.232], [-1.548, -0.895, -13.513], [-4.702, -3.584, -13.394], [-5.405, 0.401, -13.379], [-2.305, 3.175, -13.394], [-4.659, 2.7, -12.399], [-1.933, 5.466, -12.181], [-0.68, 0.984, -12.172], [-3.606, -1.106, -12.176], [-6.21, -1.797, -11.464], [-4.66, 2.691, -10.346], [-3.143, -0.063, -10.287], [-0.036, 0.065, -10.28], [-3.036, 5.378, -10.285], [-1.416, 2.664, -10.175], [-6.301, -0.104, -10.183], [-4.706, -2.558, -10.173], [-3.074, 1.77, -9.806], [-6.249, 1.778, -9.804], [-4.657, 4.522, -9.801], [-1.553, -0.896, -9.713], [-1.632, 4.446, -9.504], [-6.141, -3.635, -9.5], [-4.651, -0.808, -9.503], [-3.096, 1.793, -7.828], [-6.217, 1.784, -7.828], [-4.664, 4.492, -7.826], [-1.553, -0.897, -7.768], [-1.574, 4.471, -7.657], [-6.19, -3.598, -7.653], [-4.66, -0.871, -7.656], [-4.659, 2.689, -7.25], [-3.14, 5.387, -7.169], [-7.754, 2.656, -7.169], [-3.083, 0.027, -7.169], [-6.226, 0.024, -7.148], [-1.566, 2.666, -7.149], [-4.632, -2.688, -7.148], [-4.649, -2.69, -5.25], [-6.216, 0.008, -5.25], [-3.095, 0.012, -5.263], [-4.659, 2.69, -5.307], [0.005, -0.015, -5.263], [-1.559, 2.682, -5.25], [-3.121, 5.383, -5.264], [-6.21, -3.593, -4.693], [-1.56, 4.485, -4.692], [-4.654, -0.891, -4.692], [-6.204, 1.797, -4.685], [-1.553, -0.897, -4.683], [-3.113, 1.798, -4.685], [-4.659, 4.474, -4.685], [-6.212, -3.586, -2.781], [-1.553, 4.483, -2.781], [-4.659, -0.897, -2.781], [-6.212, 1.793, -2.781], [-1.553, -0.897, -2.781], [-3.106, 1.793, -2.781], [-4.659, 4.483, -2.781], [-4.659, -2.69, -2.193], [-6.212, 0.0, -2.193], [-3.106, 0.0, -2.193], [-4.659, 2.69, -2.193], [0.0, 0.0, -2.193], [-1.553, 2.69, -2.193], [-3.106, 5.38, -2.193], [-4.659, -2.69, -0.294], [-6.212, 0.0, -0.294], [-3.106, 0.0, -0.294], [-4.659, 2.69, -0.294], [0.0, 0.0, -0.294], [-1.553, 2.69, -0.294], [-3.106, 5.38, -0.294], [-6.212, -3.586, 0.294], [-1.553, 4.483, 0.294], [-4.659, -0.897, 0.294], [-6.212, 1.793, 0.294], [-1.553, -0.897, 0.294], [-3.106, 1.793, 0.294], [-4.659, 4.483, 0.294], [-6.212, -3.586, 2.193], [-1.553, 4.483, 2.193], [-4.659, -0.897, 2.193], [-6.212, 1.793, 2.193], [-1.553, -0.897, 2.193], [-3.106, 1.793, 2.193], [-4.659, 4.483, 2.193], [-4.659, -2.69, 2.781], [-6.212, 0.0, 2.781], [-3.106, 0.0, 2.781], [-4.659, 2.69, 2.781], [0.0, 0.0, 2.781], [-1.553, 2.69, 2.781], [-3.106, 5.38, 2.781], [-4.662, -2.702, 4.715], [-6.212, 0.0, 4.675], [-3.098, 0.01, 4.67], [-4.647, 2.694, 4.715], [-0.012, 0.002, 4.67], [-1.549, 2.678, 4.67], [-3.115, 5.388, 4.715], [-6.233, -3.605, 5.286], [-1.55, 4.459, 5.235], [-4.64, -0.883, 5.234], [-6.234, 1.803, 5.235], [-1.559, -0.869, 5.286], [-3.08, 1.785, 5.286], [-4.659, 4.483, 5.294], [-4.626, -0.865, 7.111], [-1.542, 4.439, 7.111], [-6.256, 1.807, 7.111], [-1.568, -0.852, 7.198], [-6.244, -3.622, 7.199], [-3.06, 1.784, 7.199], [-4.66, 4.483, 7.283], [-6.211, 0.001, 7.628], [-3.001, 5.432, 7.667], [-4.758, -2.626, 7.668], [-4.665, 2.573, 7.669], [-3.13, 0.023, 7.882], [-1.56, 8.036, 7.884], [-1.521, 2.7, 7.884], [-4.66, 4.484, 9.366], [-6.21, 0.003, 9.417], [-3.108, 5.387, 9.554], [-4.667, -2.696, 9.554], [-4.649, 2.689, 9.556], [-3.248, 0.102, 9.83], [-1.572, 7.891, 9.833], [-1.392, 2.766, 9.834], [-1.496, 4.742, 10.322], [-4.908, -0.977, 10.325], [-6.01, 1.617, 10.333], [-1.837, -1.008, 10.419], [-3.059, 2.095, 10.426], [-5.97, -3.781, 10.428], [-4.658, 4.481, 12.192], [-0.924, 3.044, 12.209], [-1.558, 7.347, 12.208], [-3.723, 0.365, 12.208], [-6.21, -0.004, 12.705], [-5.434, -3.985, 13.056], [-3.145, 2.662, 13.056], [-2.284, -1.371, 13.053], [-4.669, -1.774, 13.911], [-5.441, 2.217, 13.913], [-2.305, 4.937, 13.914], [-1.551, 0.895, 14.036], [-4.657, 4.484, 14.878], [-0.778, 3.153, 14.905], [-3.89, 0.439, 14.91], [-1.539, 7.169, 14.908], [-2.33, -1.354, 15.876], [-5.422, -4.028, 15.872], [-3.114, 2.701, 15.877], [-6.209, 0.003, 15.826], [-1.55, 0.902, 16.801], [-4.656, -1.789, 16.781], [-2.324, 4.938, 16.784], [-5.434, 2.247, 16.786], [-4.654, 4.488, 17.745], [-1.544, 7.175, 17.745], [-3.885, 0.456, 17.739], [-0.774, 3.152, 17.742], [-2.32, -1.337, 18.663], [-5.435, -4.028, 18.665], [-3.101, 2.697, 18.665], [-6.207, 0.015, 18.663], [-5.426, 2.255, 19.649], [-2.323, 4.934, 19.651], [-4.655, -1.781, 19.61], [-1.558, 0.909, 19.65]]}}], "notes_on_the_results": {"notes": ["in 1 of its 2 cells the two crystals have mixed, so the interface isn't abrupt: the barrier there is that of the mixed layer found, and not of the contact's own crystal and face, and the interface energy includes the heat of that reaction, as far as this thin cell and short search let it go", "the search could add or remove atoms at the chemical potentials given, as if from a reservoir, and the interface energy includes what that gained; had the two crystals been their only source, with pure elements left over, the same cells would give 3.72 J/m², or less if those elements reacted in turn"]}, "run_times": ["structure search with the learned potential PET-MAD, 2 runs (179 to 225 atoms): 791 to 1,030 s each on 16 vCPUs (AMD EPYC, Intel Xeon).", "r²SCAN relaxation in our DFT code, 2 runs (179 to 225 atoms): 341 to 861 s each on 16 vCPUs (Intel Xeon).", "r²SCAN single point in our DFT code (225 atoms): 1,399 s on 16 vCPUs (AMD EPYC).", "r²SCAN single point in our DFT code (179 atoms): 152 s on 16 vCPUs (AMD EPYC)."]}